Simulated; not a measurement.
{"formula": "SrLaAuO3", "space_group": "Cmcm", "property": "Seebeck coefficient against doping and temperature", "of": {"carriers": "electrons"}, "method": {"name": "Boltzmann equation at a constant relaxation time, on HSE06's bands with spin–orbit coupling, as our own script fitted them to its levels and r²SCAN's", "program": "The DFT code and BoltzTraP2 26.3.1", "known_error": "In our only tests with gaps over 1 eV in r²SCAN, on three oxides and TiCoSb, whose gaps reach 2.2 eV, it fell short of all 14 measured coefficients, typically by a third. Our checks add no k-points between the lines that a note describes, so a value can occasionally be off by several times what they show, above all where many bands cross near an edge, as in a supercell."}, "notes": ["Each mass is that of one parabolic band with as many electrons and the same conductivity or Seebeck coefficient.", "While one sign of carrier conducts, the coefficient depends on how the relaxation time changes with energy, and not on its length. The second set of values has scattering in proportion to the density of states, which in doped crystals missed measurements by more, nearly always falling short, and sometimes had the wrong sign.", "The highest power factor is sought among the dopings of 10¹⁷ to 10²¹ per cm³ that give the coefficient the carriers' own sign, and leave the Fermi level within 0.5 eV of the gap.", "Doping only moves the Fermi level in the static crystal's bands, which is crude at 10²¹ per cm³. Phonon drag and polarons are left out, and whether the crystal can be so doped or so heated isn't calculated.", "The remaining notes are on the crystal's structure and ground state.", "In our tests on compounds of Rh, Ir, Pd, Pt or Au with oxygen or a halogen, the gap in r²SCAN was typically 30 to 50% narrower than HSE06's, which may itself be too wide.", "With spin–orbit coupling a gap in r²SCAN is usually too narrow, so it needn't be nearer the real one than the gap without."], "caution": "Some of these results are doubtful; see the notes after them.", "structure": {"cell": {"a": 3.955, "b": 13.346, "c": 8.672}, "sites": [["Sr", "4c", 0, 0.3208, 0.25], ["La", "4a", 0, 0, 0], ["Au", "4c", 0, 0.623, 0.25], ["O", "4c", 0, 0.9254, 0.25], ["O", "8f", 0, 0.3834, 0.52]], "relaxed_in": "r²SCAN", "starting_structure": "a calculated one from the Open Quantum Materials Database"}, "values": {"net_doping_per_cm3": [1e+18, 1e+19, 1e+20, 1e+21], "seebeck_coefficient_microvolt_per_K": {"300 K": [-584, -386, -188, -34], "600 K": [-644, -445, -247, -65], "900 K": [-678, -480, -281, -90]}, "seebeck_coefficient_with_scattering_by_density_of_states_microvolt_per_K": {"300 K": [-582, -383, -186, null], "600 K": [-640, -442, -244, -60], "900 K": [-673, -475, -276, -83]}, "seebeck_coefficient_by_axis_microvolt_per_K": {"a": {"300 K": [-584, -385, -188, -33], "600 K": [-643, -445, -247, -64], "900 K": [-678, -479, -281, -90]}, "b": {"300 K": [null, null, null, null], "600 K": [null, null, null, null], "900 K": [null, null, null, null]}, "c": {"300 K": [-584, -386, -188, null], "600 K": [-646, -447, -249, null], "900 K": [-680, -482, -283, null]}}, "conductivity_over_relaxation_time_1e18_per_ohm_m_s": {"300 K": [0.033, 0.33, 3.3, 31], "600 K": [0.032, 0.32, 3.2, 30], "900 K": [0.032, 0.32, 3.1, 30]}, "conductivity_over_relaxation_time_by_axis_1e18_per_ohm_m_s": {"a": {"300 K": [0.082, 0.82, 8.1, 76], "600 K": [0.08, 0.8, 7.9, 75], "900 K": [0.078, 0.78, 7.8, 73]}, "b": {"300 K": [null, null, null, null], "600 K": [null, null, null, null], "900 K": [null, null, null, null]}, "c": {"300 K": [0.017, 0.17, 1.7, 17], "600 K": [0.017, 0.17, 1.7, 17], "900 K": [0.017, 0.17, 1.7, null]}}, "fermi_level_above_the_conduction_band_bottom_eV": {"300 K": [-0.12, -0.06, 0.01, 0.21], "600 K": [-0.28, -0.16, -0.04, 0.21], "900 K": [-0.46, -0.28, -0.09, 0.2]}, "conductivity_mass_in_electron_masses": {"300 K": [0.85, 0.85, 0.86, 0.91], "600 K": [0.87, 0.87, 0.88, 0.93], "900 K": [0.89, 0.89, 0.9, 0.95]}, "seebeck_mass_in_electron_masses": {"300 K": [2.0, 2.0, 1.9, null], "600 K": [1.6, 1.6, 1.5, 1.1], "900 K": [1.4, 1.4, 1.4, 1.1]}, "highest_power_factor_over_relaxation_time_1e10_W_per_m_K2_s": {"300 K": 12, "600 K": 23, "900 K": 33}, "doping_at_that_power_factor_per_cm3": {"300 K": 1e+20, "600 K": 3e+20, "900 K": 4e+20}, "seebeck_coefficient_at_that_power_factor_microvolt_per_K": {"300 K": -166, "600 K": -169, "900 K": -170}, "gap_of_these_bands_eV": 3.22}, "ground_state": {"method": "r²SCAN", "program": "dft", "energy_above_hull_meV_per_atom": 95, "magnetic_order": "none"}, "notes_on_the_results": {"notes": ["The bands are r²SCAN's, corrected by a fit to HSE06's own levels at 41 k-points. Near the edges the fit misses a point that is left out of it by about 5 meV, on average.", "The bands have a gap of 3.22 eV, against a gap of 2.40 eV in r²SCAN with spin–orbit coupling. HSE06 places f bands only roughly, so these results would be unreliable if the narrow f bands of La lay near a band edge, which this calculation doesn't tell.", "Within 0.3 eV of their bottom, the conduction bands have minima at the zone-boundary point k = (0.5, 0.5, 0) (one valley). Here k is in the reciprocal axes of the conventional cell. Valleys with a barrier of under 15 meV between them count as one. Where two bands cross, the interpolation can make the crossing look like a valley.", "The sums count the calculated bands' states within 1.2 eV of the band edges, with BoltzTraP2's limit on the Fermi function's argument (fd._FD_XMAX) set to 60. For the second set, our script finds the mean squared velocity at each energy in bins of 0.005 meV, on up to eight randomly shifted k-meshes.", "BoltzTraP2 interpolated the bands from 486 k-points that symmetry leaves distinct, and misses further points near the edges by about 1 meV. The crystal's lattice planes lie up to 8.7 Å apart, so each k-point near a band edge was put on a line of 16 across the zone, at right angles to those planes. As a check, the sums were repeated with lines of half as many, and with a Fourier series that is smoother from one line to the next, each time with other random shifts. That changes the given tables of Seebeck coefficients and conductivities by 5% or less, with a coefficient's size taken as at least 86 μV/K and at most 500. Any that it changes by over 5%, or doesn't give, is null, as is an axis's coefficient wherever its conductivity is. So is any mass or power factor that rests on one, or itself changes by over 10%, or whose best doping isn't settled. The values along an axis are null wherever it conducts under 2% as well as the best, since the fit's errors of a few meV can exceed the bands' own dispersion along it.", "The values without an axis are for grains of all orientations side by side. It can conduct under 5% as well along b as it does at best, so the coefficient there is of little use."]}, "run_times": {"this_property": ["r²SCAN+SOC single point with band energies, 4 runs (12 atoms, 48 k-points): from 12 s (bands at 4 k-points) to 59 s (bands at 127 k-points) on 16 vCPUs (Intel Xeon), summing to 2.1 min.", "Gaussian-process model of a hybrid's correction to the bands, 3 runs: 1 to 2 s each on 4 vCPUs, summing to 4 s.", "HSE06+SOC single point with band energies, 2 runs (12 atoms, 24 k-points, light settings): 66 s (bands at 12 k-points) and 2.6 min (bands at 18 k-points) on 16 vCPUs.", "r²SCAN+SOC single point with band energies, 3 runs (12 atoms, 48 k-points): from 56 s (bands at 116 k-points) to 84 s (bands at 117 k-points) on 16 vCPUs (Intel Xeon), summing to 3.5 min.", "BoltzTraP2, band interpolation and Boltzmann transport, 3 runs (12 atoms, 10 bands): from 9 s (247 irreducible k-points) to 17 s (486 irreducible k-points) on 4 vCPUs (AMD EPYC), summing to 42 s.", "BoltzTraP2, band interpolation and search for valleys (12 atoms, 10 bands, 143 irreducible k-points): 3 s on 4 vCPUs (AMD EPYC).", "Together these used 2.6 vCPU-hours."]}}